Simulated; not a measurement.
{"formula": "Ba6PS4", "space_group": "Cmcm", "property": "electric field gradients and quadrupole couplings", "method": {"name": "r²SCAN+rVV10", "program": "dft", "known_error": "In our tests on 74 crystals, none a known magnet or with a U, 83 quadrupole couplings lay typically 10% from the measured ones, but small ones can be far off, and in four salts with nearly degenerate d orbitals Fe's Mössbauer splittings were mostly 1.6 to 3 times too large."}, "notes": ["The gradients are for atoms at rest. Vzz is the tensor's principal value of largest size. A coupling is the size of eQVzz/h, for the isotope's tabulated quadrupole moment Q (Stone, IAEA, INDC(NDS)-0833, 2021). A site's number counts its element's sites in the structure's order.", "The gradients are those of the magnetic state, whose order, uneven filling of the orbitals or slight distortion can give a site a gradient or an asymmetry that the structure's symmetry forbids. Where it makes a site's atoms differ, the largest is given. An NQR line leaves out the hyperfine field of that order, which would split it.", "The remaining notes are on the crystal's structure and ground state.", "r²SCAN+rVV10 can give a metal moments that are too large, or that the real one lacks, and can choose the wrong order."], "caution": "Some of these results are doubtful; see the notes after them.", "values": {"sites": {"Ba1": {"Vzz_1e21_V_per_m2": -2.41, "asymmetry": 0.14, "isotope": "137Ba", "quadrupole_coupling_size_MHz": 13.8, "highest_NQR_line_MHz": 6.9}, "Ba2": {"Vzz_1e21_V_per_m2": -1.0, "asymmetry": 0.22, "isotope": "137Ba", "quadrupole_coupling_size_MHz": 5.72, "highest_NQR_line_MHz": 2.88}, "Ba3": {"Vzz_1e21_V_per_m2": 9.65, "asymmetry": 0.11, "isotope": "137Ba", "quadrupole_coupling_size_MHz": 55.1, "highest_NQR_line_MHz": 27.6}, "Ba4": {"Vzz_1e21_V_per_m2": 9.52, "asymmetry": 0.23, "isotope": "137Ba", "quadrupole_coupling_size_MHz": 54.3, "highest_NQR_line_MHz": 27.4}, "P": {"Vzz_1e21_V_per_m2": -3.51, "asymmetry": 0.72}, "S1": {"Vzz_1e21_V_per_m2": -0.5, "asymmetry": 0.48, "Vzz_axis": "at 36° to its shortest bond (to Ba)", "isotope": "33S", "quadrupole_coupling_size_MHz": 0.834, "highest_NQR_line_MHz": 0.433}, "S2": {"Vzz_1e21_V_per_m2": 0.56, "asymmetry": 0.56, "Vzz_axis": "along c", "isotope": "33S", "quadrupole_coupling_size_MHz": 0.936, "highest_NQR_line_MHz": 0.492}}}, "structure": {"cell": {"a": 4.518, "b": 14.787, "c": 22.697}, "sites": [["Ba", "4a", 0, 0, 0], ["Ba", "4c", 0, 0.1835, 0.25], ["Ba", "8f", 0, 0.2751, 0.5852], ["Ba", "8f", 0, 0.4499, 0.1678], ["P", "4c", 0, 0.842, 0.25], ["S", "8f", 0, 0.091, 0.1253], ["S", "8f", 0, 0.3615, 0.0424]], "relaxed_in": "r²SCAN+rVV10", "starting_structure": "a calculated one from the Alexandria database"}, "ground_state": {"method": "r²SCAN+rVV10", "program": "dft", "energy_above_hull_meV_per_atom": 46, "magnetic_order": "ferromagnetic", "kind_of_order_is_decided_in_this_method": false}, "notes_on_the_results": {"notes": ["By Löwdin's projections, S1's p orbital along the axis of Vzz holds 1.61 electrons, and the two across it 1.61 each on average; S2's p orbital along the axis of Vzz holds 1.60 electrons, and the two across it 1.61 each on average. These counts move charge from anions to cations, so they compare only between sites with like neighbours, and to about 0.03 electron. In our tests an imbalance of under 0.2 electron followed the gradient poorly.", "At Ba1, Ba2, Ba3, Ba4 and P, a coarser mesh of k-points may change the gradient by up to a quarter, or by 0.04 × 10²¹ V/m² where it is small.", "The remaining notes are on the crystal's structure and ground state.", "The magnetic order is undecided, since a rougher run with opposed spins, which are slight within the atomic spheres, ended near or below parallel spins and wasn't followed up.", "The ground state's Fermi level lies about 0.3 eV above a gap of about 1.0 eV, with 2 electrons between them for every 22 atoms."]}, "run_times": {"this_property": ["r²SCAN+rVV10 single point with electric field gradients, 2 runs (22 atoms, spin-polarised): 2.7 min (225 k-points) and 3.8 min (300 k-points) on 16 vCPUs (AMD EPYC).", "r²SCAN+rVV10 single point (22 atoms, 225 k-points, spin-polarised): 3.1 min on 16 vCPUs (AMD EPYC).", "Together these used 2.6 vCPU-hours."]}}